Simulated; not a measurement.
{"formula": "Tl2AgBiF6", "space_group": "C2/m", "property": "band gap", "method": {"name": "HSE06, without phonons or spin–orbit coupling, but for the values that name the coupling", "program": "dft", "known_error": "In our tests on ten halides of Tl or Pb, HSE06 without spin–orbit coupling missed the measured gap by 0.3 eV on average, either way."}, "notes": ["HSE06's band edges were sought on its k-mesh, at points where the ground state's bands lie at or near their edges, and where its own levels pointed to a narrower gap. So a place that symmetry doesn't fix is usually taken from those bands, and is only rough.", "The change that spin–orbit coupling makes to the gap is from HSE06 made self-consistent with it.", "In our tests on five halides of Tl or Pb, HSE06's gap with the coupling was 0.4 to 1.0 eV narrower than the measured one.", "Coordinates of k are in the reciprocal axes of the conventional cell."], "structure": {"cell": {"a": 11.284, "b": 6.268, "c": 6.726, "beta": 127.49}, "sites": [["Tl", "4i", 0.2593, 0, 0.7423], ["Ag", "2a", 0, 0, 0], ["Bi", "2d", 0, 0.5, 0.5], ["F", "4i", 0.2575, 0, 0.1596], ["F", "8j", 0.0618, 0.2498, 0.3331]], "relaxed_in": "r²SCAN", "starting_structure": "a calculated one from the Alexandria database"}, "values": {"band_gap_eV": 3.7, "gap_type": "indirect", "valence_top_at": "zone-boundary point k = (1, 0, 0)", "conduction_bottom_at": "near k = (0, 0.72, 0)", "least_direct_gap_eV": 3.83, "least_direct_gap_at": "near k = (0.91, 0.2, 0.08)", "band_gap_with_spin_orbit_eV": 3.46, "least_direct_gap_with_spin_orbit_eV": 3.58}, "ground_state": {"method": "r²SCAN", "program": "dft", "energy_above_hull_meV_per_atom": 61, "band_gap_eV": 2.58, "band_gap_with_spin_orbit_eV": 2.36, "magnetic_order": "none"}, "notes_on_the_results": {"notes": ["At their nearest, the two edges' k-points lie 0.28 Å⁻¹ apart."]}, "run_times": {"this_property": ["HSE06 single point with band energies, 2 runs (10 atoms): 16 s (3×3×3 k-mesh, bands at 4 k-points) and 19 s (60 k-points, bands at 6 k-points) on 16 vCPUs (Intel Xeon).", "HSE06+SOC single point with band energies (10 atoms, 3×3×3 k-mesh, bands at 4 k-points): 89 s on 16 vCPUs (Intel Xeon).", "Together these used 33 vCPU-minutes."]}}